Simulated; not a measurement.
{"formula": "Li5Fe3Sn2O10", "space_group": "P-1", "property": "electric field gradients and quadrupole couplings", "method": {"name": "r²SCAN+U (U = 2.5 eV on Fe)", "program": "dft", "known_error": "In our tests on 74 crystals, none a known magnet or with a U, 83 quadrupole couplings lay typically 10% from the measured ones, but small ones can be far off, and in four salts with nearly degenerate d orbitals Fe's Mössbauer splittings were mostly 1.6 to 3 times too large."}, "notes": ["The gradients are for atoms at rest. Vzz is the tensor's principal value of largest size. A coupling is the size of eQVzz/h, for the isotope's tabulated quadrupole moment Q (Stone, IAEA, INDC(NDS)-0833, 2021). A site's number counts its element's sites in the structure's order.", "Spin–orbit coupling is left out, which can move the gradients at and beside Sn. In our tests it moved some heavy elements' by next to nothing, and Bi's in Bi₂Se₃ by over half.", "The gradients are those of the magnetic state, whose order, uneven filling of the orbitals or slight distortion can give a site a gradient or an asymmetry that the structure's symmetry forbids. Where it makes a site's atoms differ, the largest is given. An NQR line leaves out the hyperfine field of that order, which would split it.", "The remaining notes are on the crystal's structure and ground state.", "In our tests on oxides, the gap in r²SCAN with a U missed measured ones by 0.5 eV on average, and was about as often too wide as too narrow.", "r²SCAN+U can choose the wrong magnetic order, or give one to a crystal that really has none."], "caution": "Some of these results are doubtful; see the notes after them.", "values": {"sites": {"Li1": {"Vzz_1e21_V_per_m2": 0.166, "asymmetry": 0.18, "Vzz_axis": "towards a neighbouring O", "isotope": "7Li", "quadrupole_coupling_size_MHz": 0.161, "highest_NQR_line_MHz": 0.081}, "Li2": {"Vzz_1e21_V_per_m2": -0.153, "asymmetry": 0.67, "Vzz_axis": "towards a neighbouring O", "isotope": "7Li", "quadrupole_coupling_size_MHz": 0.148, "highest_NQR_line_MHz": 0.079}, "Li3": {"Vzz_1e21_V_per_m2": -0.073, "asymmetry": 0.85, "Vzz_axis": "at 78° to its shortest bond (to O)", "isotope": "7Li", "quadrupole_coupling_size_MHz": 0.071, "highest_NQR_line_MHz": 0.039}, "Fe1": {"Vzz_1e21_V_per_m2": 4.76, "asymmetry": 0.6}, "Fe2": {"Vzz_1e21_V_per_m2": 15.2, "asymmetry": 0.3}, "Sn": {"Vzz_1e21_V_per_m2": 4.74, "asymmetry": 0.33}, "O1": {"Vzz_1e21_V_per_m2": -6.14, "asymmetry": 0.59, "isotope": "17O", "quadrupole_coupling_size_MHz": 3.8, "highest_NQR_line_MHz": 1.08}, "O2": {"Vzz_1e21_V_per_m2": 5.03, "asymmetry": 0.84, "isotope": "17O", "quadrupole_coupling_size_MHz": 3.11, "highest_NQR_line_MHz": 0.846}, "O3": {"Vzz_1e21_V_per_m2": 5.65, "asymmetry": 0.35, "isotope": "17O", "quadrupole_coupling_size_MHz": 3.49, "highest_NQR_line_MHz": 1.02}, "O4": {"Vzz_1e21_V_per_m2": -3.44, "asymmetry": 0.56, "isotope": "17O", "quadrupole_coupling_size_MHz": 2.13, "highest_NQR_line_MHz": 0.606}, "O5": {"Vzz_1e21_V_per_m2": 3.05, "asymmetry": 0.64, "isotope": "17O", "quadrupole_coupling_size_MHz": 1.89, "highest_NQR_line_MHz": 0.53}}}, "structure": {"cell": {"a": 5.147, "b": 5.294, "c": 7.991, "alpha": 71.97, "beta": 71.96, "gamma": 80.43}, "sites": [["Li", "1a", 0, 0, 0], ["Li", "2i", 0.4927, 0.9104, 0.7053], ["Li", "2i", 0.4959, 0.7386, 0.0859], ["Fe", "1h", 0.5, 0.5, 0.5], ["Fe", "2i", 0.0083, 0.809, 0.3912], ["Sn", "2i", 0.0069, 0.3979, 0.1982], ["O", "2i", 0.228, 0.6443, 0.9616], ["O", "2i", 0.2362, 0.0548, 0.1623], ["O", "2i", 0.239, 0.4359, 0.3612], ["O", "2i", 0.254, 0.8251, 0.5642], ["O", "2i", 0.2619, 0.2828, 0.7358]], "relaxed_in": "r²SCAN+U (U = 2.5 eV on Fe)", "starting_structure": "a calculated one from the Materials Project"}, "ground_state": {"method": "r²SCAN+U", "program": "dft", "energy_above_hull_meV_per_atom": 25, "magnetic_order": "antiferromagnetic"}, "notes_on_the_results": {"notes": ["Where the asymmetry is near 1, Vzz's sign and axis say little.", "The remaining notes are on the crystal's structure and ground state.", "The lowest calculated mixture of competing phases rests on the fitted energy of Fe, with which that metal's compounds are usually off by 0.1 eV for each of its atoms, and seldom by over 0.3. Alloys and other metal-rich compounds of Fe are left out in r²SCAN+U, and one of them might lower the mixture.", "The electrons with a U may settle in several states, and this is the lowest that a search found in this cell."]}, "run_times": {"this_property": ["r²SCAN+U single point with electric field gradients (40 atoms, 120 k-points, spin-polarised): 75 s on 16 vCPUs (Intel Xeon)."]}}